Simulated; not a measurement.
{"material": "amorphous Hf₀.₈Ga₀.₂O₁.₉ on InAlAs₂", "family": "amorphous insulators on silicon, germanium and other cubic channels", "design": {"channel": "InAlAs2", "host": "Hf", "guest": "Ga", "share": 0.2, "nitrogen": 0}, "what": "one periodic stack of amorphous Hf₀.₈Ga₀.₂O₁.₉ and InAlAs₂(001), with two interfaces", "formula": "Al24Ga10Hf40In24As40O107", "method": "A stack is periodic, with two abrupt interfaces on InAlAs₂(001), and has no native oxide, interlayer, hydrogen or fixed charge. Both of the channel's faces end in Al and In. The insulator has just enough extra anions to take the electrons of the faces' cut bonds. The channel is an unstrained, ordered cell of eight atoms, and not a random alloy. The insulator was melted and quenched between the faces by the learned potential PET-MAD, with every mass set to 25 u, under restraints that keep the channel whole, its back bonds free of anions, the anions apart and the film unpolarised. Then r²SCAN relaxed it for up to about eight steps at one k-point, with the channel's inner planes held, and lined up the two sides by the potentials at their atoms. The insulator's edges are medians over 6 cells of the glass alone, which PET-MAD quenched and r²SCAN relaxed. They are from PBE0 with 1/ε∞ of exact exchange, in one snapshot of PET-MAD's zero-point and 300 K vibrations. The channel's edges are HSE06's at r²SCAN's lattice, with the valence edge raised as spin–orbit coupling raises r²SCAN's. The code is our DFT code, but for the channel's lattice and spin–orbit shift and the glass's ε∞, which are VASP's.", "check_against_measurements": {"summary": "This method failed its check, against internal photoemission from one group on 12 channels and photoemission from seven groups on silicon. Between channels, a change in the insulator's conduction edge over the channel's valence edge was 0.68 eV off (root mean square), where 0.5 was allowed and predicting no change gives 0.70. A change of insulator was 0.69 eV off for electrons, against 0.64, and 0.87 for holes, against 0.92. Without silica, both were about twice as far off as predicting no change. Against internal photoemission, the conduction edges of insulators other than silica lay 0.5 eV too low on silicon, on average, and 0.5 eV too high on germanium. Barriers for holes were 0.7 eV too high on average, and Al₂O₃'s and HfO₂'s on silicon 0.9 to 2.3 eV too high. Nine of the alloy channels weren't compared, SiGe among them. The channel's gap, which the barrier for electrons subtracts, is unchecked, as are the density, the permittivity and the bonds.", "properties": {}}, "caveats": ["The potential feels no long-range field, and it sets where the ions near the interface end up, and so the interface's dipole. Melting eight pairs again in r²SCAN moved their mean barriers by up to 0.7 eV, and the standard errors leave that out.", "A stack has a gap if r²SCAN gives it over 0.3 eV at its one k-point. The others are averaged in, and the mean is unsound if they are the majority.", "By our own rule, a cell is partly crystallised if its cations' strongest Bragg peak is over half a perfect crystal's. Glassy ones have 0.15 to 0.4 of it, and some lie between.", "The hybrid's gaps of these glasses can miss those of real films by about 2 eV either way. Silica's is 9.9 eV against a measured 8.9 (Afanas'ev and Stesmans, 2000)."], "this_stack": {"electron_barrier_ev": 1.669, "hole_barrier_ev": 2.687, "r2scan_gap_at_one_k_point_ev": 1.401}, "mean_of_all_stacks": {"electron_barrier_ev": 1.447, "hole_barrier_ev": 2.91, "percent_with_a_gap": 100.0}, "partly_crystallised": false, "strongest_bragg_peak_of_the_cations": 0.222, "mean_atom_of_the_channel_faces": {"bonds_to_insulator_anions": 2.25, "bonds_to_insulator_cations": 0.062, "bonds_along_the_face": 0.0, "share_with_under_four_bonds": 0.062}, "largest_force_left_ev_angstrom": 0.1, "quench_ps": 13.8, "structure_from_learned_potential": {"lattice_angstrom": [[11.771, 0.0, 0.0], [0.0, 11.771, 0.0], [0.0, 0.0, 31.678]], "sites_fractional": [["Al", 0.0102, 0.0056, 0.4598], ["In", 0.2097, 0.2265, 0.4674], ["Al", 0.9812, 0.5008, 0.4618], ["In", 0.2135, 0.719, 0.4733], ["Al", 0.527, 0.0493, 0.4648], ["In", 0.7734, 0.2693, 0.4596], ["Al", 0.5521, 0.5418, 0.4659], ["In", 0.7737, 0.7812, 0.4578], ["As", 0.1114, 0.3781, 0.4194], ["As", 0.3809, 0.14, 0.4206], ["As", 0.1218, 0.8665, 0.4187], ["As", 0.3887, 0.6319, 0.4265], ["As", 0.6158, 0.3816, 0.4194], ["As", 0.8965, 0.132, 0.4147], ["As", 0.6086, 0.8893, 0.4207], ["As", 0.8914, 0.6371, 0.4131], ["Al", 0.0058, 0.255, 0.3697], ["In", 0.2555, 0.001, 0.3734], ["Al", 0.0076, 0.7548, 0.3693], ["In", 0.2579, 0.5037, 0.375], ["Al", 0.5011, 0.2564, 0.3725], ["In", 0.7518, 0.0049, 0.3724], ["Al", 0.499, 0.7538, 0.3745], ["In", 0.7514, 0.5044, 0.3718], ["As", 0.1142, 0.125, 0.3251], ["As", 0.3858, 0.375, 0.3251], ["As", 0.1142, 0.625, 0.3251], ["As", 0.3858, 0.875, 0.3251], ["As", 0.6142, 0.125, 0.3251], ["As", 0.8858, 0.375, 0.3251], ["As", 0.6142, 0.625, 0.3251], ["As", 0.8858, 0.875, 0.3251], ["Al", 0.0, 0.0, 0.2787], ["In", 0.25, 0.25, 0.2787], ["Al", 0.0, 0.5, 0.2787], ["In", 0.25, 0.75, 0.2787], ["Al", 0.5, 0.0, 0.2787], ["In", 0.75, 0.25, 0.2787], ["Al", 0.5, 0.5, 0.2787], ["In", 0.75, 0.75, 0.2787], ["As", 0.1142, 0.375, 0.2322], ["As", 0.3858, 0.125, 0.2322], ["As", 0.1142, 0.875, 0.2322], ["As", 0.3858, 0.625, 0.2322], ["As", 0.6142, 0.375, 0.2322], ["As", 0.8858, 0.125, 0.2322], ["As", 0.6142, 0.875, 0.2322], ["As", 0.8858, 0.625, 0.2322], ["Al", 0.0, 0.25, 0.1858], ["In", 0.25, 0.0, 0.1858], ["Al", 0.0, 0.75, 0.1858], ["In", 0.25, 0.5, 0.1858], ["Al", 0.5, 0.25, 0.1858], ["In", 0.75, 0.0, 0.1858], ["Al", 0.5, 0.75, 0.1858], ["In", 0.75, 0.5, 0.1858], ["As", 0.1142, 0.125, 0.1393], ["As", 0.3858, 0.375, 0.1393], ["As", 0.1142, 0.625, 0.1393], ["As", 0.3858, 0.875, 0.1393], ["As", 0.6142, 0.125, 0.1393], ["As", 0.8858, 0.375, 0.1393], ["As", 0.6142, 0.625, 0.1393], ["As", 0.8858, 0.875, 0.1393], ["Al", 0.0008, 0.9989, 0.0923], ["In", 0.2601, 0.2418, 0.0944], ["Al", 0.9915, 0.5082, 0.0941], ["In", 0.2409, 0.7645, 0.0918], ["Al", 0.4882, 0.0024, 0.0907], ["In", 0.7449, 0.2558, 0.0943], ["Al", 0.4962, 0.4994, 0.0923], ["In", 0.7466, 0.7524, 0.0914], ["As", 0.1229, 0.3867, 0.0539], ["As", 0.3903, 0.1345, 0.0433], ["As", 0.1111, 0.8841, 0.0397], ["As", 0.3805, 0.6346, 0.0459], ["As", 0.6128, 0.3779, 0.0476], ["As", 0.8906, 0.1367, 0.0504], ["As", 0.607, 0.8744, 0.0426], ["As", 0.8798, 0.6252, 0.0444], ["Al", 0.005, 0.2762, 0.0085], ["In", 0.214, 0.0629, 0.9992], ["Al", 0.0043, 0.7371, 0.9956], ["In", 0.2189, 0.5334, 0.004], ["Al", 0.5797, 0.2658, 0.9815], ["In", 0.7463, 0.0187, 0.0075], ["Al", 0.5122, 0.7294, 0.996], ["In", 0.7298, 0.5116, 0.9954], ["O", 0.041, 0.2539, 0.857], ["O", 0.313, 0.4465, 0.5511], ["O", 0.4342, 0.5347, 0.7646], ["Ga", 0.3476, 0.4013, 0.7884], ["Hf", 0.001, 0.2409, 0.9194], ["O", 0.9879, 0.0541, 0.5657], ["O", 0.2161, 0.6849, 0.5382], ["Hf", 0.5047, 0.5874, 0.9192], ["Hf", 0.4959, 0.6771, 0.8014], ["O", 0.7867, 0.7722, 0.5249], ["O", 0.4821, 0.6849, 0.6858], ["Hf", 0.7065, 0.6174, 0.5368], ["Hf", 0.5503, 0.234, 0.8178], ["O", 0.6405, 0.1357, 0.7726], ["Hf", 0.0745, 0.0946, 0.8363], ["O", 0.2929, 0.073, 0.5921], ["O", 0.068, 0.9303, 0.6915], ["O", 0.5922, 0.8549, 0.6481], ["O", 0.3666, 0.3044, 0.6939], ["O", 0.603, 0.7155, 0.5676], ["O", 0.3759, 0.2951, 0.6049], ["O", 0.1521, 0.6473, 0.7208], ["Hf", 0.1534, 0.0491, 0.5511], ["Hf", 0.8881, 0.3073, 0.8278], ["Ga", 0.3069, 0.9582, 0.6307], ["O", 0.6119, 0.9728, 0.7169], ["O", 0.4606, 0.3822, 0.8348], ["Hf", 0.5182, 0.7176, 0.6193], ["Hf", 0.8736, 0.3844, 0.5509], ["Ga", 0.4844, 0.2956, 0.6542], ["O", 0.8274, 0.4638, 0.6614], ["O", 0.6423, 0.7533, 0.905], ["O", 0.8795, 0.7682, 0.8755], ["O", 0.4142, 0.2515, 0.7732], ["O", 0.7872, 0.9949, 0.8655], ["Ga", 0.2392, 0.8037, 0.5742], ["O", 0.0008, 0.7833, 0.5689], ["O", 0.0318, 0.5974, 0.8763], ["O", 0.5383, 0.0991, 0.5948], ["O", 0.042, 0.3606, 0.5464], ["O", 0.0999, 0.6236, 0.8009], ["O", 0.0757, 0.612, 0.9733], ["O", 0.5431, 0.9954, 0.9121], ["O", 0.6596, 0.1428, 0.972], ["O", 0.0944, 0.8373, 0.8958], ["Hf", 0.4937, 0.8402, 0.8926], ["O", 0.1109, 0.5207, 0.5989], ["O", 0.7695, 0.2586, 0.5282], ["Hf", 0.8372, 0.6246, 0.6861], ["O", 0.7318, 0.0849, 0.6537], ["Ga", 0.1009, 0.4677, 0.8508], ["O", 0.4451, 0.7487, 0.9463], ["O", 0.2189, 0.1488, 0.7065], ["O", 0.171, 0.7307, 0.6246], ["Hf", 0.858, 0.9781, 0.803], ["Hf", 0.5612, 0.9713, 0.7819], ["O", 0.8257, 0.2172, 0.9036], ["Hf", 0.4298, 0.531, 0.6996], ["Hf", 0.4191, 0.1356, 0.9124], ["O", 0.7584, 0.0313, 0.5634], ["Hf", 0.878, 0.8984, 0.5502], ["O", 0.0409, 0.2677, 0.7195], ["O", 0.899, 0.5699, 0.7409], ["O", 0.5489, 0.7904, 0.7585], ["Hf", 0.8688, 0.1012, 0.6117], ["Hf", 0.6452, 0.1439, 0.5385], ["O", 0.1094, 0.0872, 0.4876], ["O", 0.8212, 0.5802, 0.9365], ["O", 0.3193, 0.2378, 0.8833], ["O", 0.8064, 0.2719, 0.7075], ["O", 0.9903, 0.9434, 0.8412], ["O", 0.2385, 0.214, 0.5358], ["Hf", 0.1949, 0.3276, 0.6944], ["O", 0.2185, 0.9087, 0.5301], ["O", 0.0977, 0.0715, 0.7764], ["O", 0.9446, 0.8259, 0.9601], ["O", 0.0883, 0.1895, 0.975], ["Ga", 0.2079, 0.9414, 0.9004], ["O", 0.3804, 0.4792, 0.9233], ["O", 0.5391, 0.172, 0.6882], ["Ga", 0.7652, 0.7495, 0.7791], ["O", 0.1586, 0.9341, 0.6101], ["O", 0.9621, 0.1379, 0.6621], ["Hf", 0.7025, 0.0833, 0.9087], ["Hf", 0.0484, 0.0843, 0.7173], ["O", 0.0716, 0.5927, 0.49], ["O", 0.3977, 0.0116, 0.6718], ["O", 0.7452, 0.7412, 0.7211], ["Hf", 0.1856, 0.3633, 0.5786], ["Ga", 0.3491, 0.3873, 0.8782], ["Hf", 0.9348, 0.3178, 0.6701], ["O", 0.7142, 0.317, 0.8279], ["O", 0.0015, 0.4206, 0.8049], ["O", 0.0283, 0.0701, 0.9053], ["O", 0.0926, 0.3996, 0.9081], ["Ga", 0.1978, 0.7153, 0.7686], ["O", 0.4974, 0.5437, 0.6144], ["O", 0.5006, 0.0795, 0.8321], ["O", 0.3405, 0.7417, 0.7873], ["Hf", 0.3824, 0.1391, 0.7224], ["O", 0.69, 0.6382, 0.6486], ["Hf", 0.0534, 0.5107, 0.7529], ["Hf", 0.1408, 0.5921, 0.6576], ["Hf", 0.9791, 0.516, 0.9303], ["Hf", 0.0296, 0.7582, 0.8395], ["O", 0.9438, 0.3613, 0.9676], ["Hf", 0.3151, 0.9088, 0.8144], ["O", 0.8897, 0.922, 0.619], ["O", 0.6566, 0.118, 0.4762], ["O", 0.3867, 0.9994, 0.7647], ["O", 0.9107, 0.7971, 0.792], ["O", 0.8909, 0.5641, 0.547], ["O", 0.1315, 0.3071, 0.6356], ["Hf", 0.7523, 0.6553, 0.8812], ["O", 0.5908, 0.2211, 0.887], ["O", 0.6737, 0.627, 0.4737], ["O", 0.6592, 0.3739, 0.9544], ["O", 0.5438, 0.5175, 0.5201], ["O", 0.4916, 0.8588, 0.8274], ["O", 0.465, 0.664, 0.8642], ["O", 0.7196, 0.4725, 0.5737], ["O", 0.8751, 0.2804, 0.6073], ["Hf", 0.5691, 0.0261, 0.6506], ["O", 0.2873, 0.0312, 0.9383], ["O", 0.5875, 0.6098, 0.9774], ["O", 0.8049, 0.9918, 0.9463], ["O", 0.4801, 0.0586, 0.5172], ["O", 0.2279, 0.0297, 0.8495], ["O", 0.8797, 0.4102, 0.4844], ["O", 0.3283, 0.8589, 0.8777], ["O", 0.8999, 0.1449, 0.8131], ["O", 0.0515, 0.4609, 0.6885], ["O", 0.8692, 0.4177, 0.8798], ["Hf", 0.4013, 0.1675, 0.5605], ["Hf", 0.0507, 0.6256, 0.5529], ["O", 0.9749, 0.6875, 0.6595], ["Hf", 0.6694, 0.4704, 0.6351], ["O", 0.1582, 0.8395, 0.802], ["O", 0.5881, 0.3315, 0.6132], ["O", 0.2819, 0.5012, 0.6693], ["O", 0.5574, 0.432, 0.6858], ["O", 0.9151, 0.9287, 0.4899], ["Hf", 0.7078, 0.3586, 0.894], ["Ga", 0.6035, 0.8029, 0.7044], ["O", 0.871, 0.0402, 0.74], ["O", 0.6855, 0.6614, 0.8176], ["O", 0.7125, 0.8989, 0.7936], ["O", 0.6384, 0.5168, 0.8879], ["Hf", 0.7356, 0.1257, 0.7177], ["O", 0.2176, 0.4176, 0.7516], ["O", 0.2508, 0.446, 0.8373], ["Hf", 0.473, 0.424, 0.5666], ["Hf", 0.9264, 0.9188, 0.9084], ["Hf", 0.0311, 0.8468, 0.6397], ["O", 0.3766, 0.8257, 0.6055], ["O", 0.5206, 0.2758, 0.5355], ["O", 0.4492, 0.2343, 0.9584]]}, "structure_after_r2scan": {"lattice_angstrom": [[11.771, 0.0, 0.0], [0.0, 11.771, 0.0], [0.0, 0.0, 31.678]], "sites_fractional": [["Al", 0.0069, 0.9967, 0.458], ["In", 0.2082, 0.2171, 0.4673], ["Al", 0.9795, 0.494, 0.4615], ["In", 0.2149, 0.7283, 0.4764], ["Al", 0.5279, 0.0398, 0.4623], ["In", 0.769, 0.2632, 0.4588], ["Al", 0.5493, 0.5366, 0.4652], ["In", 0.7742, 0.7726, 0.4576], ["As", 0.1123, 0.3719, 0.4199], ["As", 0.3803, 0.1362, 0.4204], ["As", 0.1208, 0.8604, 0.4174], ["As", 0.3868, 0.6345, 0.4275], ["As", 0.6123, 0.3766, 0.419], ["As", 0.895, 0.1286, 0.4146], ["As", 0.61, 0.8806, 0.42], ["As", 0.8899, 0.6298, 0.4127], ["Al", 0.0044, 0.2529, 0.3698], ["In", 0.2534, 0.9988, 0.3733], ["Al", 0.0039, 0.7505, 0.3689], ["In", 0.2574, 0.5036, 0.3761], ["Al", 0.4984, 0.2534, 0.372], ["In", 0.7497, 0.002, 0.3725], ["Al", 0.4968, 0.7496, 0.3741], ["In", 0.7476, 0.5003, 0.3717], ["As", 0.1142, 0.125, 0.3251], ["As", 0.3858, 0.375, 0.3251], ["As", 0.1142, 0.625, 0.3251], ["As", 0.3858, 0.875, 0.3251], ["As", 0.6142, 0.125, 0.3251], ["As", 0.8858, 0.375, 0.3251], ["As", 0.6142, 0.625, 0.3251], ["As", 0.8858, 0.875, 0.3251], ["Al", 0.0, 0.0, 0.2787], ["In", 0.25, 0.25, 0.2787], ["Al", 0.0, 0.5, 0.2787], ["In", 0.25, 0.75, 0.2787], ["Al", 0.5, 0.0, 0.2787], ["In", 0.75, 0.25, 0.2787], ["Al", 0.5, 0.5, 0.2787], ["In", 0.75, 0.75, 0.2787], ["As", 0.1142, 0.375, 0.2322], ["As", 0.3858, 0.125, 0.2322], ["As", 0.1142, 0.875, 0.2322], ["As", 0.3858, 0.625, 0.2322], ["As", 0.6142, 0.375, 0.2322], ["As", 0.8858, 0.125, 0.2322], ["As", 0.6142, 0.875, 0.2322], ["As", 0.8858, 0.625, 0.2322], ["Al", 0.0, 0.25, 0.1858], ["In", 0.25, 0.0, 0.1858], ["Al", 0.0, 0.75, 0.1858], ["In", 0.25, 0.5, 0.1858], ["Al", 0.5, 0.25, 0.1858], ["In", 0.75, 0.0, 0.1858], ["Al", 0.5, 0.75, 0.1858], ["In", 0.75, 0.5, 0.1858], ["As", 0.1142, 0.125, 0.1393], ["As", 0.3858, 0.375, 0.1393], ["As", 0.1142, 0.625, 0.1393], ["As", 0.3858, 0.875, 0.1393], ["As", 0.6142, 0.125, 0.1393], ["As", 0.8858, 0.375, 0.1393], ["As", 0.6142, 0.625, 0.1393], ["As", 0.8858, 0.875, 0.1393], ["Al", 0.0038, 0.9957, 0.0922], ["In", 0.2626, 0.2387, 0.0944], ["Al", 0.9925, 0.5066, 0.0942], ["In", 0.2433, 0.7616, 0.0919], ["Al", 0.49, 0.0013, 0.0903], ["In", 0.7472, 0.2532, 0.0942], ["Al", 0.4984, 0.496, 0.0919], ["In", 0.7483, 0.7508, 0.0913], ["As", 0.1206, 0.3801, 0.0544], ["As", 0.3941, 0.134, 0.0425], ["As", 0.1126, 0.8777, 0.0392], ["As", 0.3826, 0.6307, 0.0456], ["As", 0.6118, 0.3702, 0.0465], ["As", 0.8923, 0.1319, 0.05], ["As", 0.609, 0.8704, 0.0411], ["As", 0.8796, 0.6208, 0.0442], ["Al", 0.008, 0.267, 0.0079], ["In", 0.2208, 0.0537, 0.9992], ["Al", 0.0054, 0.7283, 0.9955], ["In", 0.2187, 0.5269, 0.0064], ["Al", 0.5853, 0.2572, 0.9797], ["In", 0.7521, 0.012, 0.006], ["Al", 0.5157, 0.7217, 0.9951], ["In", 0.7324, 0.5038, 0.9951], ["O", 0.0489, 0.2391, 0.8567], ["O", 0.3176, 0.4252, 0.5499], ["O", 0.4401, 0.52, 0.7634], ["Ga", 0.3527, 0.3855, 0.7874], ["Hf", 0.0114, 0.2276, 0.9192], ["O", 0.9976, 0.0361, 0.5645], ["O", 0.2223, 0.6623, 0.5385], ["Hf", 0.508, 0.5785, 0.9183], ["Hf", 0.5024, 0.663, 0.8008], ["O", 0.7924, 0.7554, 0.5247], ["O", 0.4889, 0.6646, 0.685], ["Hf", 0.7103, 0.6011, 0.5352], ["Hf", 0.5571, 0.2192, 0.8159], ["O", 0.645, 0.121, 0.7701], ["Hf", 0.0797, 0.0804, 0.8354], ["O", 0.3001, 0.0486, 0.5882], ["O", 0.0762, 0.9155, 0.6883], ["O", 0.5973, 0.8373, 0.6471], ["O", 0.3714, 0.2848, 0.6921], ["O", 0.6076, 0.6982, 0.5666], ["O", 0.3812, 0.2756, 0.604], ["O", 0.1556, 0.6286, 0.7213], ["Hf", 0.1601, 0.0262, 0.5477], ["Hf", 0.8914, 0.2915, 0.8303], ["Ga", 0.3129, 0.9386, 0.6287], ["O", 0.6174, 0.9561, 0.7151], ["O", 0.4674, 0.3686, 0.8326], ["Hf", 0.5252, 0.6982, 0.6186], ["Hf", 0.8763, 0.3691, 0.5499], ["Ga", 0.49, 0.2776, 0.6529], ["O", 0.8346, 0.4479, 0.6593], ["O", 0.6493, 0.7407, 0.9031], ["O", 0.8855, 0.7558, 0.8752], ["O", 0.42, 0.2356, 0.7714], ["O", 0.7929, 0.9825, 0.8643], ["Ga", 0.2448, 0.781, 0.5742], ["O", 0.0081, 0.7671, 0.5675], ["O", 0.0387, 0.5857, 0.8765], ["O", 0.5428, 0.0796, 0.5925], ["O", 0.0461, 0.3483, 0.5446], ["O", 0.1047, 0.6059, 0.8011], ["O", 0.0752, 0.6022, 0.9736], ["O", 0.553, 0.9852, 0.911], ["O", 0.6681, 0.1363, 0.9696], ["O", 0.1016, 0.8254, 0.8956], ["Hf", 0.5033, 0.83, 0.8914], ["O", 0.1179, 0.5031, 0.5988], ["O", 0.7731, 0.2428, 0.5271], ["Hf", 0.8419, 0.6077, 0.6851], ["O", 0.7365, 0.0664, 0.6515], ["Ga", 0.1067, 0.4564, 0.8503], ["O", 0.4516, 0.7421, 0.9451], ["O", 0.2237, 0.1316, 0.7074], ["O", 0.1779, 0.7121, 0.6254], ["Hf", 0.8655, 0.964, 0.802], ["Hf", 0.5677, 0.956, 0.7804], ["O", 0.8368, 0.2123, 0.8974], ["Hf", 0.4356, 0.512, 0.6988], ["Hf", 0.4265, 0.1219, 0.9116], ["O", 0.7658, 0.0159, 0.5612], ["Hf", 0.8828, 0.8818, 0.549], ["O", 0.0444, 0.2485, 0.7182], ["O", 0.9038, 0.5522, 0.7396], ["O", 0.5534, 0.7754, 0.757], ["Hf", 0.8752, 0.0843, 0.6101], ["Hf", 0.6489, 0.1276, 0.5367], ["O", 0.1121, 0.0712, 0.4858], ["O", 0.8253, 0.5723, 0.9368], ["O", 0.3305, 0.2228, 0.8803], ["O", 0.809, 0.2551, 0.7044], ["O", 0.9959, 0.9291, 0.841], ["O", 0.2404, 0.1945, 0.5351], ["Hf", 0.1999, 0.3091, 0.694], ["O", 0.2225, 0.8811, 0.5257], ["O", 0.096, 0.0485, 0.7756], ["O", 0.9459, 0.8158, 0.9596], ["O", 0.0943, 0.1796, 0.9754], ["Ga", 0.2145, 0.9303, 0.8999], ["O", 0.3894, 0.4655, 0.9209], ["O", 0.5451, 0.1529, 0.6863], ["Ga", 0.7728, 0.7349, 0.778], ["O", 0.166, 0.9111, 0.6064], ["O", 0.9661, 0.1202, 0.6607], ["Hf", 0.71, 0.0754, 0.9066], ["Hf", 0.0519, 0.0666, 0.7162], ["O", 0.0673, 0.5875, 0.4896], ["O", 0.4016, 0.9954, 0.6696], ["O", 0.7511, 0.7249, 0.72], ["Hf", 0.1885, 0.347, 0.5782], ["Ga", 0.3571, 0.3732, 0.8765], ["Hf", 0.9404, 0.301, 0.6684], ["O", 0.7184, 0.3036, 0.8261], ["O", 0.0055, 0.4047, 0.8055], ["O", 0.0381, 0.0566, 0.9046], ["O", 0.0946, 0.3878, 0.9069], ["Ga", 0.2032, 0.6969, 0.7692], ["O", 0.5025, 0.525, 0.6134], ["O", 0.5099, 0.0645, 0.8308], ["O", 0.3465, 0.7269, 0.7867], ["Hf", 0.3879, 0.1214, 0.7212], ["O", 0.6948, 0.6202, 0.6474], ["Hf", 0.0568, 0.4933, 0.7531], ["Hf", 0.1454, 0.5736, 0.6578], ["Hf", 0.9815, 0.505, 0.9303], ["Hf", 0.0363, 0.7443, 0.84], ["O", 0.9478, 0.3483, 0.9658], ["Hf", 0.3217, 0.8934, 0.8137], ["O", 0.8962, 0.9053, 0.6172], ["O", 0.6574, 0.108, 0.474], ["O", 0.3933, 0.9835, 0.7635], ["O", 0.9179, 0.7819, 0.7916], ["O", 0.8936, 0.5484, 0.5487], ["O", 0.1353, 0.289, 0.6352], ["Hf", 0.7595, 0.6412, 0.88], ["O", 0.5973, 0.2096, 0.8852], ["O", 0.6725, 0.6189, 0.4729], ["O", 0.6646, 0.3646, 0.9527], ["O", 0.5455, 0.5036, 0.5188], ["O", 0.4987, 0.844, 0.826], ["O", 0.469, 0.6537, 0.8633], ["O", 0.7198, 0.4547, 0.5721], ["O", 0.8811, 0.2634, 0.6057], ["Hf", 0.5738, 0.0084, 0.6484], ["O", 0.2929, 0.0213, 0.9378], ["O", 0.5899, 0.6015, 0.9769], ["O", 0.8162, 0.9907, 0.9449], ["O", 0.4828, 0.0438, 0.5149], ["O", 0.233, 0.0154, 0.848], ["O", 0.8766, 0.4032, 0.484], ["O", 0.3373, 0.8505, 0.8772], ["O", 0.9054, 0.131, 0.8125], ["O", 0.0572, 0.4418, 0.6884], ["O", 0.8659, 0.4193, 0.8777], ["Hf", 0.4054, 0.1511, 0.5586], ["Hf", 0.0545, 0.6081, 0.5524], ["O", 0.9794, 0.6711, 0.6587], ["Hf", 0.675, 0.4517, 0.6339], ["O", 0.1648, 0.8222, 0.8025], ["O", 0.5941, 0.312, 0.612], ["O", 0.2868, 0.4836, 0.6689], ["O", 0.563, 0.413, 0.6846], ["O", 0.9146, 0.9156, 0.4881], ["Hf", 0.7086, 0.3523, 0.8921], ["Ga", 0.6089, 0.7862, 0.7034], ["O", 0.876, 0.0252, 0.7385], ["O", 0.6913, 0.6484, 0.8163], ["O", 0.7201, 0.8847, 0.792], ["O", 0.6399, 0.5081, 0.8867], ["Hf", 0.7403, 0.1086, 0.7154], ["O", 0.2222, 0.3987, 0.751], ["O", 0.2559, 0.4307, 0.8363], ["Hf", 0.4785, 0.407, 0.5652], ["Hf", 0.9322, 0.9071, 0.9077], ["Hf", 0.0369, 0.8282, 0.6378], ["O", 0.383, 0.8055, 0.6045], ["O", 0.5255, 0.2598, 0.5341], ["O", 0.4556, 0.2227, 0.9566]]}, "definitions": "The barrier for holes is the channel's valence edge less the insulator's, and that for electrons is the insulator's conduction edge less the channel's. By our own rule, the glass's valence edge passes over one filled level for every 20 anions, which in oxides usually puts it 0.2 to 0.7 eV under the highest, and with nitrogen can put it further. Its conduction edge passes over up to as many empty levels that are spread over fewer than ten atoms.", "run_times": ["r²SCAN and HSE06 on the channel's crystal in our DFT code (8 atoms): 322 s on 16 vCPUs (Intel Xeon).", "melt, quench and vibrations of the glass with PET-MAD, 6 runs (116 atoms): 2,748 to 3,529 s each on 4 vCPUs (AMD EPYC).", "r²SCAN relaxation of the glass in our DFT code, 6 runs (116 atoms): 183 to 1,103 s each on 16 vCPUs (AMD EPYC).", "levels of the glass in our DFT code, once with HSE06 and twice with dielectric-dependent PBE0, 6 runs (116 atoms): 951 to 1,694 s each on 16 vCPUs (AMD EPYC).", "melt and quench of the insulator on the channel with PET-MAD, 10 runs (245 atoms): 1,240 to 1,692 s each on 16 vCPUs (AMD EPYC).", "r²SCAN relaxation of the stack in our DFT code, 10 runs (245 atoms): 242 to 1,433 s each on 16 vCPUs (AMD EPYC, Intel Xeon)."]}